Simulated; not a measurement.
{"material": "Al(111) on La₂O₃(0001) (A-type sesquioxide structure)", "family": "metal films on ceramics with which they would react", "design": {"metal": "Al(111)", "substrate": "La2O3(0001)"}, "interface": "Al(111) on La₂O₃(0001) (A-type sesquioxide structure)", "metal_structure": "fcc", "model": "A clean film on a clean face, at 0 K. It is strained to a common cell with at least six of its atoms to a layer, and never to a smaller one or a multiple of that, even where the two lattices match, so it usually meets the face at many different sites. The work of adhesion is the work to part them, or twice the metal's surface energy if that is less. The contact angle follows from it by the Young–Dupré equation.", "method": "r²SCAN+rVV10 with PAW at 450 eV, in the DFT code. The learned potential PET-MAD searched for the face's reconstruction and the film's placing, and DFT relaxed the lowest that it found, with the ceramic's lower half held and the film's outer layers rigid. There is no dipole correction. Each material's crystal and surface energy, and an insulator's band edges, were calculated once beforehand, and aren't among this design's timed runs.", "check_against_measurements": {"summary": "This method failed its check. On 45 pairs that would react, changes in the work of adhesion were 1.3 J/m² from those of liquid drops, mostly read at second hand, where 0.45 was allowed and predicting none gives 0.94. Under half of the large changes had the right sign. The drops' works were divided by 0.78, for temperature. A real drop lies on the products of its reaction, while this film lies on the unreacted crystal. The angle was not scored, and the height and any barrier are unchecked.", "properties": {}}, "work_of_adhesion_J_per_m2": 1.04, "work_to_part_J_per_m2": 1.04, "work_to_part_before_sides_relax_J_per_m2": 1.89, "work_to_part_by_PET_MAD_J_per_m2": 0.96, "given_back_as_sides_relax_J_per_m2": {"film": 0.24, "ceramic": 0.6}, "contact_angle_degrees": 89, "metal_surface_energy_J_per_m2": 1.03, "ceramic_surface_energy_mean_of_both_faces_J_per_m2": 0.98, "first_layer_above_highest_ceramic_atom_angstrom": 2.07, "first_layer_to_nearest_ceramic_atom": {"Al–O": {"least_angstrom": 1.83, "mean_angstrom": 2.81, "film_atoms": 13, "film_atoms_near_the_least": 5, "near_means_within_angstrom": 0.35}, "Al–La": {"least_angstrom": 3.27, "mean_angstrom": 3.36, "film_atoms": 13, "film_atoms_near_the_least": 13, "near_means_within_angstrom": 0.35}}, "in_the_top_angstrom_of_a_cell_of_the_bare_face": "1 O and 1 La", "area_angstrom2": 93.6, "film_principal_strains": [0.022, 0.022], "angle_as_laid_between_film_shortest_in_plane_bond_and_face_shortest_repeat_degrees": 5.2, "k_mesh": [3, 3, 1], "electron_barrier_with_HSE06_edges_eV": 1.48, "ceramic_HSE06_gap_on_its_mesh_eV": 5.29, "barrier_range_over_the_middle_atoms_eV": 0.63, "barrier_definition": "The bulk's HSE06 conduction edge, lined up on the electrostatic potential at the slab's middle atoms, less the slab's r²SCAN+rVV10 Fermi level. The range is the span of those atoms' line-ups. That span is between single sites of a thin, relaxed slab, and isn't the mean's error. In 173 test designs the innermost atoms alone moved the mean by at most about 0.25 eV.", "bulk_HSE06_and_r2SCAN_edges_seconds_on_16_CPUs": 53, "structure_relaxed_by_PET_MAD": {"cell_angstrom": [[-9.822, 3.402, 0.0], [1.964, -10.207, 0.0], [0.0, 0.0, 30.86]], "elements": ["O", "O", "O", "O", "O", "O", "O", "La", "La", "La", "La", "La", "La", "La", "O", "O", "O", "O", "O", "O", "O", "La", "La", "La", "La", "La", "La", "La", "O", "O", "O", "O", "O", "O", "O", "O", "O", "O", "O", "O", "O", "O", "La", "La", "La", "La", "La", "La", "La", "O", "O", "O", "O", "O", "O", "O", "La", "La", "La", "La", "La", "La", "La", "O", "O", "O", "O", "O", "O", "O", "Al", "Al", "Al", "Al", "Al", "Al", "Al", "Al", "Al", "Al", "Al", "Al", "Al", "Al", "Al", "Al", "Al", "Al", "Al", "Al", "Al", "Al", "Al", "Al", "Al", "Al", "Al", "Al", "Al", "Al", "Al", "Al", "Al", "Al", "Al", "Al", "Al", "Al", "Al", "Al", "Al", "Al", "Al", "Al", "Al", "Al", "Al", "Al", "Al", "Al", "Al", "Al"], "positions_angstrom": [[-3.923, -4.532, 5.5], [-5.888, -1.13, 5.5], [-7.852, 2.272, 5.5], [0.006, -4.532, 5.5], [-1.959, -1.13, 5.5], [-1.959, -7.935, 5.5], [-7.852, -4.532, 5.5], [-1.947, -5.658, 6.103], [-3.911, -2.256, 6.103], [-5.876, 1.147, 6.103], [-7.84, -2.256, 6.103], [0.018, -2.256, 6.103], [0.018, -9.06, 6.103], [-5.876, -5.658, 6.103], [-3.948, -6.819, 7.606], [-5.912, -3.417, 7.606], [-7.876, -0.014, 7.606], [-0.019, -6.819, 7.606], [-1.983, -3.417, 7.606], [-3.948, -0.014, 7.606], [-0.019, -0.014, 7.606], [-3.925, -4.534, 9.084], [-5.889, -1.131, 9.084], [-7.853, 2.271, 9.084], [0.004, -4.534, 9.084], [-1.96, -1.131, 9.084], [-1.96, -7.936, 9.084], [-7.853, -4.534, 9.084], [-1.964, -5.67, 9.743], [-3.929, -2.268, 9.743], [-5.893, 1.134, 9.743], [-7.857, -2.268, 9.743], [-0.0, -2.268, 9.743], [-0.0, -9.073, 9.743], [-5.893, -5.67, 9.743], [-3.872, -4.503, 11.579], [-5.888, -1.175, 11.649], [-7.874, 2.264, 11.518], [0.044, -4.574, 11.594], [-1.996, -1.179, 11.683], [-1.945, -7.9, 11.5], [-7.918, -4.505, 11.569], [-1.947, -5.693, 12.214], [-3.958, -2.293, 12.227], [-5.871, 1.17, 12.16], [-7.852, -2.284, 12.264], [0.037, -2.295, 12.164], [-0.037, -9.052, 12.196], [-5.9, -5.659, 12.122], [-4.046, -6.659, 13.73], [-5.971, -3.881, 13.753], [-7.602, 0.357, 13.733], [-0.213, -7.054, 13.917], [-1.631, -3.612, 13.978], [-4.016, 0.38, 13.863], [1.939, -10.296, 13.783], [-4.019, -4.527, 15.16], [-5.929, -0.946, 15.267], [-7.844, 2.362, 14.978], [-0.106, -4.577, 15.517], [-1.909, -1.226, 15.149], [-1.799, -8.07, 15.402], [-7.792, -4.419, 15.218], [-2.226, -5.822, 16.129], [-3.986, -2.209, 14.874], [-6.009, 1.345, 16.133], [-7.889, -2.119, 14.964], [0.105, -2.178, 16.049], [0.276, -9.256, 16.089], [-5.874, -5.725, 16.15], [-7.996, -0.737, 18.594], [-10.811, -0.464, 18.782], [-9.566, -3.146, 18.545], [-9.081, -5.914, 17.869], [-9.438, 1.645, 17.824], [-13.816, -0.321, 18.581], [-12.202, -2.51, 17.933], [-11.567, -5.215, 18.732], [-12.17, 1.972, 18.637], [-6.802, -3.302, 18.499], [-15.987, -2.567, 17.926], [-16.196, 4.768, 17.909], [-14.918, 2.38, 18.605], [-7.827, 1.047, 20.735], [-10.687, 1.245, 20.846], [-9.468, -1.423, 20.86], [-8.306, -4.086, 20.779], [-7.077, -6.665, 20.708], [-13.616, 1.452, 20.862], [-12.486, -1.228, 20.819], [-11.239, -3.695, 20.844], [-11.912, 3.829, 20.741], [-16.458, 1.714, 20.815], [-15.3, -0.962, 20.772], [-14.073, -3.455, 19.866], [-14.886, 4.133, 20.844], [-7.715, 2.6, 23.057], [-10.586, 2.862, 23.057], [-9.377, 0.245, 23.057], [-8.169, -2.372, 23.057], [-6.96, -4.989, 23.057], [-13.457, 3.124, 23.057], [-12.248, 0.507, 23.057], [-11.04, -2.11, 23.057], [-9.831, -4.728, 23.057], [-16.328, 3.386, 23.057], [-15.119, 0.768, 23.057], [-13.91, -1.849, 23.057], [-12.702, -4.466, 23.057], [-8.018, -0.715, 25.36], [-10.888, -0.453, 25.36], [-9.68, -3.07, 25.36], [-8.471, -5.687, 25.36], [-9.226, 1.902, 25.36], [-13.759, -0.191, 25.36], [-12.55, -2.808, 25.36], [-11.342, -5.426, 25.36], [-12.097, 2.164, 25.36], [-6.809, -3.332, 25.36], [-15.422, -2.547, 25.36], [-16.177, 5.043, 25.36], [-14.968, 2.426, 25.36]]}, "structure_relaxed_by_DFT": {"cell_angstrom": [[-9.822, 3.402, 0.0], [1.964, -10.207, 0.0], [0.0, 0.0, 30.86]], "elements": ["O", "O", "O", "O", "O", "O", "O", "La", "La", "La", "La", "La", "La", "La", "O", "O", "O", "O", "O", "O", "O", "La", "La", "La", "La", "La", "La", "La", "O", "O", "O", "O", "O", "O", "O", "O", "O", "O", "O", "O", "O", "O", "La", "La", "La", "La", "La", "La", "La", "O", "O", "O", "O", "O", "O", "O", "La", "La", "La", "La", "La", "La", "La", "O", "O", "O", "O", "O", "O", "O", "Al", "Al", "Al", "Al", "Al", "Al", "Al", "Al", "Al", "Al", "Al", "Al", "Al", "Al", "Al", "Al", "Al", "Al", "Al", "Al", "Al", "Al", "Al", "Al", "Al", "Al", "Al", "Al", "Al", "Al", "Al", "Al", "Al", "Al", "Al", "Al", "Al", "Al", "Al", "Al", "Al", "Al", "Al", "Al", "Al", "Al", "Al", "Al", "Al", "Al", "Al", "Al"], "positions_angstrom": [[-3.923, -4.532, 5.5], [-5.888, -1.13, 5.5], [-7.852, 2.272, 5.5], [0.006, -4.532, 5.5], [-1.959, -1.13, 5.5], [-1.959, -7.935, 5.5], [-7.852, -4.532, 5.5], [-1.947, -5.658, 6.103], [-3.911, -2.256, 6.103], [-5.876, 1.147, 6.103], [-7.84, -2.256, 6.103], [0.018, -2.256, 6.103], [0.018, -9.06, 6.103], [-5.876, -5.658, 6.103], [-3.948, -6.819, 7.606], [-5.912, -3.417, 7.606], [-7.876, -0.014, 7.606], [-0.019, -6.819, 7.606], [-1.983, -3.417, 7.606], [-3.948, -0.014, 7.606], [-0.019, -0.014, 7.606], [-3.925, -4.534, 9.084], [-5.889, -1.131, 9.084], [-7.853, 2.271, 9.084], [0.004, -4.534, 9.084], [-1.96, -1.131, 9.084], [-1.96, -7.936, 9.084], [-7.853, -4.534, 9.084], [-1.964, -5.67, 9.743], [-3.929, -2.268, 9.743], [-5.893, 1.134, 9.743], [-7.857, -2.268, 9.743], [0.0, -2.268, 9.743], [0.0, -9.073, 9.743], [-5.893, -5.67, 9.743], [-3.866, -4.5, 11.558], [-5.879, -1.156, 11.638], [-7.867, 2.278, 11.491], [0.046, -4.56, 11.552], [-1.984, -1.179, 11.67], [-1.949, -7.911, 11.456], [-7.903, -4.495, 11.551], [-1.928, -5.705, 12.21], [-3.962, -2.288, 12.252], [-5.863, 1.182, 12.17], [-7.849, -2.26, 12.283], [0.053, -2.305, 12.176], [-0.031, -9.05, 12.191], [-5.891, -5.647, 12.12], [-3.952, -6.731, 13.661], [-5.902, -3.783, 13.651], [-7.717, 0.343, 13.654], [-0.235, -7.003, 13.798], [-1.624, -3.62, 13.926], [-3.951, 0.384, 13.79], [1.982, -10.193, 13.739], [-3.947, -4.496, 15.105], [-5.916, -0.986, 15.262], [-7.814, 2.356, 14.957], [-0.068, -4.551, 15.467], [-1.881, -1.156, 15.146], [-1.795, -8.024, 15.327], [-7.746, -4.445, 15.134], [-2.257, -5.832, 16.124], [-3.939, -2.17, 14.863], [-5.981, 1.325, 16.057], [-7.879, -2.135, 14.873], [0.13, -2.106, 16.017], [0.348, -9.189, 16.077], [-5.813, -5.697, 16.017], [-7.988, -0.744, 18.358], [-10.906, -0.491, 18.532], [-9.665, -3.101, 18.351], [-8.917, -5.852, 17.857], [-9.403, 1.703, 17.809], [-13.85, -0.25, 18.36], [-12.443, -2.644, 17.917], [-11.514, -5.333, 18.525], [-12.208, 2.026, 18.421], [-6.865, -3.341, 18.274], [-15.666, -2.572, 17.828], [-16.161, 4.95, 17.848], [-14.963, 2.388, 18.437], [-7.894, 0.992, 20.472], [-10.718, 1.212, 20.568], [-9.526, -1.433, 20.613], [-8.363, -4.128, 20.522], [-7.174, -6.691, 20.392], [-13.657, 1.416, 20.599], [-12.5, -1.219, 20.566], [-11.257, -3.722, 20.594], [-11.959, 3.798, 20.533], [-16.511, 1.686, 20.573], [-15.362, -0.993, 20.502], [-14.109, -3.524, 20.307], [-14.919, 4.085, 20.591], [-7.754, 2.577, 22.784], [-10.625, 2.839, 22.784], [-9.416, 0.222, 22.784], [-8.207, -2.395, 22.784], [-6.998, -5.012, 22.784], [-13.496, 3.101, 22.784], [-12.287, 0.484, 22.784], [-11.078, -2.134, 22.784], [-9.869, -4.751, 22.784], [-16.367, 3.362, 22.784], [-15.158, 0.745, 22.784], [-13.949, -1.872, 22.784], [-12.74, -4.489, 22.784], [-8.056, -0.738, 25.088], [-10.927, -0.476, 25.088], [-9.718, -3.093, 25.088], [-8.51, -5.71, 25.088], [-9.265, 1.879, 25.088], [-13.798, -0.214, 25.088], [-12.589, -2.832, 25.088], [-11.38, -5.449, 25.088], [-12.136, 2.141, 25.088], [-6.847, -3.355, 25.088], [-15.46, -2.57, 25.088], [-16.216, 5.02, 25.088], [-15.007, 2.403, 25.088]]}, "notes_on_the_results": {"warnings": ["The ceramic's top, from which the height is taken, is at its highest O, and 0.34 Å above the bare face's. Of the atoms in its outer 1 Å, 5 of 7 O have risen by 0.24 to 0.35 Å, 3 of 7 La have risen by 0.10 to 0.31 Å, 2 of 7 O have sunk by 0.88 to 0.91 Å and 1 of 7 La has sunk by 0.21 Å. The rest have kept their heights within 0.1 Å.", "By PET-MAD's energies of known phases, these two would react, by 0.19 eV an atom. This is their contact before any new phase has grown."]}, "run_times": ["search of a film's placings with PET-MAD (122 atoms): 190 s on 16 vCPUs (AMD EPYC).", "r²SCAN+rVV10 relaxation of a slab, 5 runs (52 to 122 atoms): 32 to 902 s each on 16 vCPUs (AMD EPYC, Intel Xeon).", "r²SCAN+rVV10 levels of a slab (122 atoms): 70 s on 16 vCPUs (AMD EPYC)."]}